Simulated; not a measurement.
{"formula": "Sr3Co2Sn7", "space_group": "Cmmm", "property": "relaxed structure and formation energy", "method": {"name": "r²SCAN", "program": "dft", "known_error": "On magnetic metals in our tests, it missed measured formation enthalpies by 0.08 eV per atom and volumes by 2% on average. Its competing phases and elements may have used any of our builds. Put on one zero, their energies agreed within 0.13 meV per atom in nine of ten, but about one magnetic run in fifty ended in another state."}, "notes": ["A learned potential took the relaxation's first steps, and DFT finished it. No distortion of lower symmetry was looked for, except any that an order of spins or orbitals brings, so the crystal may be unstable against one.", "The values with spin–orbit coupling rest on a further run, with no atom moved and the spins started along c. All the others leave it out.", "The hull is built from a list of measured and predicted phases of these elements, in the same method. Most of those were relaxed by a learned potential and then loosely by DFT, which in a few left the potential's cell as it was.", "In our tests the cohesive energies of 22 transition metals missed by 0.4 eV per atom on average, and a compound carries its elements' errors in proportion.", "The states at the Fermi level are averaged over about 0.1 eV.", "A label such as Sr1 counts that element's sites, in the structure's order.", "Our list of phases has no other structure of this formula, so none was compared.", "r²SCAN puts the magnetic metals Cr, Fe and Co too low in energy beside many of their compounds, so one that has been made can seem unstable, most of all where that element is among its competing phases. In our tests, the formation energies of CoSb, Co₂P, Zr₂Co, HfCo₂, FeGe, FeSi and Cr₃Si lay about 0.1 to 0.2 eV per atom above measured ones, but those of Pt's alloys with Cr or Fe (CrPt₃, FePt, FePt₃ and Fe₃Pt) lay about as far below. r²SCAN puts grey tin, the reference for Sn, about 0.1 eV per atom too far below white tin, the metal (against the real difference in Mehl et al., arXiv:2010.07168). So a metal's formation energy can be about 0.1 eV too high for each Sn atom, as our fit to measured intermetallics also finds, with a wide scatter. That changes its energy above the hull only where elemental Sn is a competing phase.", "r²SCAN can give a metal moments that are too large, or that the real one lacks, and can choose the wrong order."], "structure": {"cell": {"a": 4.669, "b": 27.87, "c": 4.725}, "sites": [["Sr", "2a", 0, 0, 0], ["Sr", "4j", 0, 0.3156, 0.5], ["Co", "4i", 0, 0.1272, 0], ["Sn", "2c", 0.5, 0, 0.5], ["Sn", "4i", 0, 0.2171, 0], ["Sn", "4i", 0, 0.4088, 0], ["Sn", "4j", 0, 0.0892, 0.5]], "relaxed_in": "r²SCAN", "before_relaxation": {"source": "a calculated one from the Alexandria database", "space_group": "Cmmm", "cell": {"a": 4.709, "b": 27.805, "c": 4.738}, "sites": [["Sr", "2a", 0, 0, 0], ["Sr", "4j", 0, 0.3157, 0.5], ["Co", "4i", 0, 0.1266, 0], ["Sn", "2c", 0.5, 0, 0.5], ["Sn", "4i", 0, 0.2169, 0], ["Sn", "4i", 0, 0.4095, 0], ["Sn", "4j", 0, 0.0897, 0.5]]}}, "values": {"formation_energy_eV_per_atom": -0.36, "energy_above_hull_meV_per_atom": 92, "cohesive_energy_eV_per_atom": 3.5, "band_gap_eV": 0.0, "states_at_fermi_level_per_eV_per_atom": 0.54, "unenhanced_sommerfeld_coefficient_mJ_per_K2_per_mol_of_atoms": 1.26, "density_g_per_cm3": 6.55, "volume_Å3_per_atom": 25.62, "magnetic_order": "antiferromagnetic", "kind_of_order_is_decided_in_this_method": true, "net_moment_μB_per_formula_unit": 0.0, "formation_energy_with_spin_orbit_eV_per_atom": -0.361, "band_gap_with_spin_orbit_eV": 0.0, "states_at_fermi_level_with_spin_orbit_per_eV_per_atom": 0.54, "dimensions_of_bonding": 3, "is_polar": false, "nearest_neighbours_Å": {"Co–Sn": 2.51, "Sr–Sn": 3.32}, "neighbours": {"Sr1": "12 Sn (4 at 3.32, 4 at 3.43 and 4 at 3.45 Å) and 2 Co at 3.54 Å", "Sr2": "10 Sn at 3.44 to 3.62 Å and 4 Co at 3.68 Å", "Co": "5 Sn (1 at 2.51, 2 at 2.54 and 2 at 2.59 Å) and 5 Sr (1 at 3.54 and 4 at 3.68 Å)", "Sn1": "4 Sr at 3.32 Å and 8 Sn (4 at 3.41 and 4 at 3.47 Å) [cuboctahedron]", "Sn2": "1 Co at 2.51 Å, 2 Sn at 2.97 Å and 6 Sr (4 at 3.44 and 2 at 3.62 Å)", "Sn3 and Sn4": "2 Co at 2.54 to 2.59 Å (132 to 133° apart), 6 Sn at 3.32 to 3.47 Å and 4 Sr at 3.43 to 3.53 Å"}, "lowest_mixture_of_other_formulas": [{"formula": "SrSn2", "space_group": "P6_3mc", "share_of_atoms": 0.75, "formation_energy_eV_per_atom": -0.604, "structure_is_by_analogy": true}, {"formula": "Co", "share_of_atoms": 0.167}, {"formula": "Sn", "share_of_atoms": 0.083}], "energy_above_that_mixture_meV_per_atom": 92}, "notes_on_the_results": {"notes": ["The formation energy is relative to fcc Sr (ferromagnetic in r²SCAN, unlike the real metal; the moments lower that metal by about 8 meV per Sr atom), ferromagnetic fcc Co (lower in r²SCAN than its usual form) and grey Sn.", "The relaxed crystal is itself among the listed phases, one from Alexandria."]}, "run_times": {"relaxation_and_ground_state": ["The learned potential PET-OMat, first guess at the structure, which DFT may not use (12 atoms): 7 s on 4 vCPUs (AMD EPYC).", "r²SCAN single point, 4 runs (12 atoms): from 17 s (120 k-points, light settings) to 76 s (120 k-points, spin-polarised, light settings) on 4 vCPUs (AMD EPYC), summing to 2.4 min.", "r²SCAN single point, 17 runs (spin-polarised): from 14 s (24 atoms, 60 k-points, light settings) to 99 s (24 atoms, 240 k-points) on 16 vCPUs (AMD EPYC), summing to 9.6 min.", "r²SCAN relaxation, 6 runs (spin-polarised): from 25 s (24 atoms, 60 k-points, 4 steps) to 2.2 min (24 atoms, 240 k-points, 4 steps) on 16 vCPUs (AMD EPYC), summing to 6.5 min.", "r²SCAN single point with band energies (24 atoms, 240 k-points, bands at 102 k-points, spin-polarised): 2.4 min on 16 vCPUs (AMD EPYC).", "r²SCAN single point with density of states (24 atoms, 36 k-points, 288-point k-mesh for the density of states, spin-polarised): 51 s on 16 vCPUs (AMD EPYC).", "r²SCAN+SOC single point with density of states (24 atoms, 36 k-points, 288-point k-mesh for the density of states): 3.4 min on 16 vCPUs (AMD EPYC).", "Together these used 6.2 vCPU-hours."]}}